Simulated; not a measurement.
{"step": "Hf(NH)Cl* → Hf(NH)* + Cl*", "face": "HfN(100)", "about": "Part of a network of reactions for the thermal atomic layer deposition of HfN on itself. The slab was cut from the crystal at rev-vdW-DF2's lattice (a = 4.529 Å), and is 6.9 Å thick, with its lowest 50% of atoms held and Hf and N outermost. In rev-vdW-DF2 it had the lowest surface energy of 6 endings with the film's own formula, of 6 low-index faces that aren't polar, each in its smallest cell. In rev-vdW-DF2's tests of this slab with Cl, CO and an adatom, a finer k-mesh than the energies' moved an energy of adsorption by up to 0.02 eV (1.1%), a wider cell (where the site was the same) by 0.01 eV (0.6%), and more held layers by 0.07 eV (3.0%), where the percentages are of those energies' mean size. Its low work function can bring the program's warning of density in the vacuum, but 7.5 Å more vacuum moved the energies of NH₃, NH₂ and Br by at most 0.001 eV (0.1% of their binding). Vibrations are taken on a rigid slab, so by the reduced mass the stretch of a bond to one of its N, other than H's, can be a quarter or more too low.", "method": "Plane-wave PAW DFT in our DFT code. rev-vdW-DF2 made the structures and vibrations, from starts that learned potentials proposed, and r²SCAN+rVV10, optB88-vdW and RPBE are single points on those structures. optB88-vdW is close kin to rev-vdW-DF2, so their agreement shows little, and RPBE has no dispersion, so it binds large fragments too weakly. A star marks what is adsorbed. Each fragment is alone in its cell on a clean face, where a film that grows is crowded and rough. Energies are electronic, with no zero-point energy unless they say so. The slab is Hf40N40, with its lowest 40 atoms held, in a cell of 1.03 nm² by 22.5 Å, with a dipole correction. Its k-mesh is 2×2 shifted for structures and 3×3 for energies, which are extrapolated from a Gaussian smearing of 0.2 eV. Each energy had a search for lower electronic states. rev-vdW-DF2's also tested for a magnet, and the other methods have spin only where it found one. Wavenumbers are with the slab held still, so by the reduced mass the stretch of a bond to one of its atoms is too low, by up to about half where that atom is much the lighter. Reactants and products are each at their lowest found, and apart, from runs that aren't among those timed here. Atoms count as bonded within 1.22 times the sum of their covalent radii plus 0.1 Å, and hollows of different stacking aren't told apart.", "search": "The learned potential PET-MAD began 18 scans and 40 guesses with the bonds half made, and refined the lowest, which it also tried at 24 other places. Another learned potential climbed from 32 copies of the lowest tops. DFT tried 1 of the lowest paths, and a lower one may exist. Moves between sites and conformers are taken to be faster than the step. One calculator jumped between all these structures, which is the likely cause of any warning on its trajectory's energy.", "known_errors": ["Against 15 barriers of small molecules on Ru, Rh, Ir and NiAl, derived from measurements (three are those of functionals that match molecular beams, one of them RPBE), the mean absolute error was 0.41 eV (46% of the mean size) in rev-vdW-DF2, 0.50 (55%) in r²SCAN+rVV10, 0.35 (39%) in optB88-vdW and 0.16 (18%) in RPBE. On average rev-vdW-DF2 put the 7 from the gas 0.56 eV (77%) too low, the 5 splittings on the surface 0.29 eV (31%) too low and the 3 recombinations 0.28 eV (22%) too high. In rev-vdW-DF2, 29 differences between them of over 0.2 eV (0.87 on average) were 58% off, and 86% had the right sign. So rev-vdW-DF2 missed our pass mark (0.2 eV and 25%, with differences under 50% off and 85% right in sign). RPBE met it. Trends between faces are barely tested. No measured case had a halogen, a precursor or a large ligand, or was on Mo or a silicide.", "In all 26 whole reactions that were checked against tabulated enthalpies (of metal halides, carbonyls and RuO₄), all four methods put the way from the gaseous precursor to the film too far uphill, by a mean 1.6 to 1.9 eV a molecule (47% to 57% of the mean size). Their spread doesn't show this error, and how it's shared among the steps is unknown.", "A random 162 steps were searched again on PET-MAD alone, about three times as hard and from another seed. In rev-vdW-DF2 its top was over 0.1 eV lower (about 14% of a typical barrier) in 24, and that much higher in 11. Only 10 of the lower ones were converged saddles that lead to the products, and those were at most 0.5 eV lower.", "As a test of the program alone, VASP made r²SCAN+rVV10 single points on the same structures for 1099 steps of smaller fragments without spin. Its barriers differed from our DFT code's by a mean 0.004 eV (0.6% of their mean size), and by at most 0.03."], "outcome": "The top is a saddle that was converged on DFT's forces, with a negative curvature along its mode. DFT relaxations from its two sides gave the structures before and after it. Those could stop at 0.05 eV/Å, so either may be a shelf and no true minimum.", "top_above_the_reactants_eV": {"rev-vdW-DF2": 0.99, "r²SCAN+rVV10": 1.06, "optB88-vdW": 0.96, "RPBE": 0.99, "range": "0.10 eV, 10% of their mean size (0.10 eV without RPBE)"}, "reaction_energy_eV": {"rev-vdW-DF2": 0.85, "r²SCAN+rVV10": 0.88, "optB88-vdW": 0.81, "RPBE": 0.72, "range": "0.16 eV, 20% of their mean size (0.07 eV without RPBE)", "signs": "agree"}, "rates": {"about": "By transition-state theory, at kT/h over the highest in free energy of the top and the two sides, with no tunnelling, diffusion or count of equivalent paths. Where two fragments meet, a constant is per site, and is to be multiplied by both coverages. The adsorbate's atoms vibrate harmonically on a rigid slab, with imaginary modes and those under 50 cm⁻¹ raised to that, which understates the entropy of what is loosely bound.", "°C": [200, 300, 400], "forward": {"rev-vdW-DF2_zero_point_change_to_the_top_eV": -0.02, "rev-vdW-DF2_prefactor_over_the_top_at_300_°C_per_s": "4.6e+12", "log10_rate_constant_per_s": {"rev-vdW-DF2": [2.4, 4.2, 5.5], "r²SCAN+rVV10": [1.5, 3.5, 4.9], "optB88-vdW": [2.7, 4.4, 5.7], "RPBE": [2.3, 4.2, 5.4], "range": [1.2, 0.9, 0.8], "range_without_RPBE": [1.2, 0.9, 0.8]}}, "backward": {"rev-vdW-DF2_zero_point_change_to_the_top_eV": 0.0, "rev-vdW-DF2_prefactor_over_the_top_at_300_°C_per_s": "9.5e+11", "log10_rate_constant_per_s": {"rev-vdW-DF2": [10.4, 10.7, 10.9], "r²SCAN+rVV10": [10.0, 10.4, 10.6], "optB88-vdW": [10.4, 10.6, 10.8], "RPBE": [9.1, 9.6, 9.9], "range": [1.3, 1.1, 1.0], "range_without_RPBE": [0.4, 0.3, 0.3]}}}, "in_rev-vdW-DF2": {"apart": {"Hf(NH)Cl*": "Hf to 4 Hf and 1 N; Cl to 1 Hf; N to 1 Hf", "Hf(NH)*": "Hf to 4 Hf and 1 N; N to 1 Hf", "Cl*": "Cl to 1 Hf"}, "along_the_path": {"before": {"eV_against_the_top_on_the_structures_mesh": -0.98, "parting_Hf1–Cl2_Å": 2.52, "bonded": "Hf to 4 Hf and 1 N; Cl to 1 Hf; N to 1 Hf"}, "top": {"eV_against_the_top_on_the_structures_mesh": 0.0, "parting_Hf1–Cl2_Å": 3.92, "bonded": "Hf to 4 Hf and 1 N; Cl to 2 Hf; N to 1 Hf"}, "after": {"eV_against_the_top_on_the_structures_mesh": -0.15, "parting_Hf1–Cl2_Å": 4.99, "bonded": "Hf to 4 Hf and 1 N; Cl to 1 Hf; N to 1 Hf"}}, "at_the_top": {"bonds_to_the_slab_Å": {"Hf1–N(s)": [2.1], "Hf1–Hf(s)": [3.07, 3.12, 3.19, 3.21], "Cl2–Hf(s)": [2.63, 3.06], "N3–Hf(s)": [2.11]}, "own_bonds_Å": {"Hf1–N3": 1.96, "N3–H4": 1.02}, "bader_charge_e": -0.87, "bader_charges_e": {"Hf1": 0.98, "Cl2": -0.76, "N3": -1.45, "H4": 0.36}, "work_function_eV": {"clean": 2.87, "with_it": 3.35}, "d_band_centre_of_the_bonded_atoms_when_clean_eV": 1.44, "largest_move_of_a_slab_atom_Å": 0.23, "wavenumbers_cm-1": "48i 63 85 111 152 166 210 283 439 543 642 3410", "structure_Å": "Hf1 0.00 0.00 2.10; Cl2 0.45 3.89 2.34; N3 -0.81 -1.78 2.17; H4 -0.92 -2.43 2.96; Hf(s) -2.01 1.03 -0.05; Hf(s) -0.96 -2.10 0.08; Hf(s) 1.09 2.09 -0.05; Hf(s) 2.16 -1.02 -0.04; N(s) 0.07 -0.02 0.01; Hf(s) 0.08 5.00 -0.01"}}, "run_times": ["a search for a fragment's poses with the learned potential PET-MAD (84 atoms): 436 s on 16 vCPUs (Intel Xeon).", "a search for a step's saddles with the learned potential PET-MAD (84 atoms): 308 s on 16 vCPUs (Intel Xeon).", "rev-vdW-DF2 search for a saddle and its ends in our DFT code, with the learned potential PET-MAD choosing the steps (84 atoms): 812 s on 16 vCPUs (AMD EPYC).", "rev-vdW-DF2 relaxation of a slab in our DFT code (80 atoms): 41 s on 16 vCPUs (AMD EPYC).", "rev-vdW-DF2 single point on a slab in our DFT code, with a search for lower electronic states, 3 runs (80 to 84 atoms): 29 to 457 s each on 16 vCPUs (AMD EPYC).", "r²SCAN+rVV10 single point on a slab in our DFT code, with a search for lower electronic states, 2 runs (80 to 84 atoms): 334 to 399 s each on 16 vCPUs (Intel Xeon).", "optB88-vdW single point on a slab in our DFT code, with a search for lower electronic states, 2 runs (80 to 84 atoms): 138 to 164 s each on 16 vCPUs (Intel Xeon).", "RPBE single point on a slab in our DFT code, with a search for lower electronic states, 2 runs (80 to 84 atoms): 51 to 104 s each on 16 vCPUs (AMD EPYC, Intel Xeon).", "searches for saddles and their ends with a learned potential, and not DFT (84 atoms): 22 s on one shared H100.", "rev-vdW-DF2 force constants of an adsorbate by finite differences in our DFT code (84 atoms): 1,435 s on 16 vCPUs (Intel Xeon)."]}